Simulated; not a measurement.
{"formula": "C6H5K2NaO7", "space_group": "P-1", "property": "point defect", "of": {"defect": "Cl on O's site", "site": ["O", "2i", 0.4071, 0.0912, 0.2023]}, "method": {"name": "HSE06 supercell at one k-point, with the atoms held where r²SCAN+rVV10 left them after a search in PBEsol, and corrected for its size", "program": "VASP 6.6.1, with our DFT code for the band gap and the permittivities, and pydefect 0.10.1 for the correction"}, "notes": ["Only the nearest neighbours are listed, so longer bonds may be left out.", "The remaining notes are on the crystal's structure and ground state.", "The gap in r²SCAN+rVV10 is typically 20 to 30% too narrow, by our tests."], "caution": "Some of these results are doubtful; see the notes after them.", "values": {"host_band_gap_eV": 6.24, "stable_charges": [1, 0, -1], "transition_levels": [{"charges": "+1/0", "above_valence_band_eV": 3.28, "below_conduction_band_eV": 2.96}, {"charges": "0/-1", "above_valence_band_eV": 4.09, "below_conduction_band_eV": 2.15}]}, "structure": {"cell": {"a": 5.444, "b": 7.608, "c": 11.073, "alpha": 82.37, "beta": 88.73, "gamma": 83.83}, "sites": [["K", "2i", 0.2363, 0.4572, 0.1369], ["K", "2i", 0.2511, 0.635, 0.4129], ["Na", "2i", 0.2481, 0.1289, 0.4038], ["H", "2i", 0.0084, 0.8225, 0.8172], ["H", "2i", 0.0419, 0.1187, 0.8671], ["H", "2i", 0.2643, 0.0016, 0.9697], ["H", "2i", 0.2761, 0.7025, 0.8853], ["H", "2i", 0.3482, -0.0253, 0.192], ["C", "2i", 0.2041, 0.7845, 0.8023], ["C", "2i", 0.2392, 0.0775, 0.8785], ["C", "2i", 0.2374, 0.6733, 0.6962], ["C", "2i", 0.2709, 0.0563, 0.656], ["C", "2i", 0.3333, 0.9546, 0.7839], ["C", "2i", 0.3759, 0.2429, 0.8767], ["O", "2i", 0.0493, 0.0673, 0.6227], ["O", "2i", 0.0462, 0.6206, 0.6553], ["O", "2i", 0.2623, 0.3783, 0.9138], ["O", "2i", 0.3999, 0.7667, 0.1588], ["O", "2i", 0.4071, 0.0912, 0.2023], ["O", "2i", 0.4415, 0.1222, 0.5933], ["O", "2i", 0.452, 0.6426, 0.654]], "relaxed_in": "r²SCAN+rVV10", "starting_structure": "a measured one from the Crystallography Open Database"}, "ground_state": {"method": "r²SCAN+rVV10", "program": "our DFT code", "energy_above_hull_meV_per_atom": 104, "magnetic_order": "none"}, "notes_on_the_results": {"notes": ["Charges from +1 to −3 were calculated, in a supercell of 126 atoms whose images lie 9.8 Å apart. There, at one mean-value k-point, away from Γ, VASP relaxed 18 defect structures with PBEsol, and then, with r²SCAN+rVV10, the best at each charge that the defect held. A relaxation stops, often at its first step in the second functional, once it is predicted to gain under 4 meV more in the first or 8 meV in the second, and that gain is counted. One that runs out of steps may have up to 50 meV left. The size correction (after Kumagai and Oba) uses a static permittivity of 4.3 to 5.7 by axis. Of three sites it is on the one that is lowest at a charge of +1, by 0.37 and 0.45 eV in PBEsol. Its other charges were started only there, and on another site its levels may differ. Of the seven sites that O has, only three were calculated.", "VASP then ran HSE06 on three of the defect's structures and on the perfect cell, with the atoms held. Those are the states that were stable in r²SCAN or might become so, and the hybrid hasn't tested any other charge. The valence-band top is the perfect cell's highest level, moved by r²SCAN's step from its k-point to the true top, and the gap of 6.2 eV is HSE06's by our DFT code.", "As the Fermi level rises through the gap, the defect's charge goes from +1 to 0, then −1. (+1/0) lies 3.28 eV above the valence-band top and 2.96 eV below the conduction-band bottom. (0/−1) lies 4.09 eV above the valence-band top and 2.15 eV below the conduction-band bottom.", "Counting from the valence-band top, the study from r²SCAN+rVV10's energies, in the same gap, has (+1/0) at 2.98 eV; (0/−1) at 4.11 eV.", "At a charge of +1, it has 1 C at 1.82 Å and 2 H at 1.92 to 2.21 Å, where O had 2 H at 0.99 to 2.29 Å and 1 C at 1.43 Å, and lies 0.3 Å off the site, and one H atom has moved 0.9 Å away from the defect's site. At a charge of 0, with one unpaired electron and 58% of the atoms' spin on one C, it has 1 H at 1.71 Å, where O had 1 H at 0.99 Å, and lies 0.6 Å off the site, and one O atom has moved 1.3 Å off its site. At a charge of −1, it has 2 H at 1.73 to 2.09 Å, where O had 1 H at 0.99 Å, and lies 0.8 Å off the site, and 2 O atoms have moved 1.0 to 1.2 Å off their sites.", "HSE06 often makes so wide a gap too narrow, by a few tenths of an eV or, in the widest, by over 2 eV, so levels may lie further from one edge or both than is given, and one just inside the true gap may be missed."], "on_the_method": {"known_error": "Twenty donors' levels were 0.13 eV from measured ones on average, but the eight deeper than 0.1 eV were 0.3 off and the worst 1.2."}}, "run_times": {"this_property": ["Our DFT code, r²SCAN single point, 2 runs (42 atoms): 9 s (24 k-points) and 18 s (100 k-points) on 16 vCPUs (AMD EPYC).", "Our DFT code, r²SCAN single point with band energies, 2 runs (42 atoms, 24 k-points): 18 s (bands at 67 k-points) and 22 s (bands at 110 k-points) on 16 vCPUs (AMD EPYC).", "Our DFT code, HSE06 single point with band energies (42 atoms, 18 k-points, bands at 4 k-points): 4.5 min on 16 vCPUs (Intel Xeon).", "Our DFT code, r²SCAN single point with band energies (42 atoms, 50 k-points, bands at 4 k-points): 30 s on 16 vCPUs (Intel Xeon).", "Our DFT code, r²SCAN DFPT Γ-point phonons, permittivity and Born charges with their ground state (42 atoms, 24 k-points, further k-points of its own for the field's response): 4.9 min on 16 vCPUs (Intel Xeon).", "pydefect, finite-size charge corrections, 19 runs: 2 to 5 s each on 4 vCPUs, summing to 51 s.", "Its runs, timed or not, include those on the perfect crystal, and the semilocal search for the defect's structures."]}}